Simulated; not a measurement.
{"formula": "Bi", "space_group": "R-3m", "property": "plasma frequency and Fermi velocity", "method": {"name": "r²SCAN+rVV10", "program": "The DFT code and BoltzTraP2 26.3.1", "known_error": "In our tests on 28 metals, its plasma frequencies missed the measured ones by 13% in the median and were mostly too high, most of all in the magnets Fe and FeSn, at 1.7 and 2.6 times the measured."}, "caution": "Some of these results are doubtful; see the notes after them.", "structure": {"cell": {"a": 4.52, "c": 12.04}, "sites": [["Bi", "6c", 0, 0, 0.2337]], "relaxed_in": "r²SCAN+rVV10", "starting_structure": "a measured one from the Crystallography Open Database"}, "values": {"plasma_frequency_eV": null, "rms_fermi_velocity_1e5_m_per_s": null, "resistivity_times_mean_free_path_1e-16_ohm_m2": null}, "ground_state": {"method": "r²SCAN+rVV10", "program": "dft", "energy_above_hull_meV_per_atom": 0, "magnetic_order": "none"}, "notes_on_the_results": {"notes": ["BoltzTraP2 interpolated the bands from 2255 irreducible k-points. The sums over the Fermi surface are at 300 K, without spin–orbit coupling. The plasma frequency is Drude's, unscreened. All electrons are taken to have one mean free path λ, which isn't calculated. Correlations that make electrons heavier are left out. The figures below failed a check, so they are only a guide, and aren't given as values.", "The plasma frequency is 1.83 eV in the ab plane and 1.76 along c, with a root mean square of 1.81. The root-mean-square velocity is 7.43 × 10⁵ m/s.", "The resistivity times λ is 117 × 10⁻¹⁶ Ω m² in the ab plane and 119 along c, with a harmonic mean of 118.", "These figures aren't settled: between the two densest k-meshes that were used, the lowest, the middle and the highest plasma frequency differ by 0.41, 0.55 and 0.55 eV, and their root mean square by 28%.", "These figures fail our check of the slopes at some points, where the interpolated ones are about 17% too shallow."]}, "run_times": {"this_property": ["r²SCAN+rVV10 single point with band energies, 6 runs (2 atoms, 9×9×9 k-mesh): from 5 s (bands at 116 k-points) to 22 s (bands at 781 k-points) on 4 vCPUs, summing to 61 s.", "r²SCAN+rVV10 single point with band energies (2 atoms, 9×9×9 k-mesh, bands at 2,255 k-points): 6 s on 16 vCPUs (AMD EPYC).", "BoltzTraP2, band interpolation and Boltzmann transport, 4 runs (2 atoms): from 6 s (3 bands, 116 irreducible k-points) to 26 s (3 bands, 2,255 irreducible k-points) on 4 vCPUs (Intel Xeon), summing to 46 s.", "Together these used 8.7 vCPU-minutes."]}}